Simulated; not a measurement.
{"formula": "Li3Sc2NpSe6", "space_group": "C2/m", "property": "effective masses", "method": {"name": "r²SCAN without spin–orbit coupling or phonons, as the bare bands' conductivity masses, averaged over each edge's carriers at 300 K", "program": "The DFT code and BoltzTraP2 26.3.1"}, "notes": ["A carrier's mass is the harmonic mean over directions.", "The distance to the next band is the least at one k-point, among the states within 0.1 eV of the edge.", "The masses are averaged over magnetic domains.", "The moments are held in their order, which a real crystal may have lost at 300 K. Another order, even of nearly the same energy, can halve or double a heavy mass.", "In reality an actinide's 5f bands are much changed by spin–orbit coupling and by correlation, which are left out, so the figures for any edge that is made of them are only a rough guide.", "The remaining notes are on the crystal's structure and ground state.", "A partly filled 5f shell has several states in r²SCAN, and a calculation can end in one that is up to 0.1 eV per atom above the lowest, with another gap and another ranking of the magnetic orders.", "The ground state's moments on neptunium are the spins alone, without the orbital moments that spin–orbit coupling brings. The real moments on neptunium, and their order, may be quite different, or they may vanish.", "r²SCAN puts the filled 5f levels of neptunium too high and the empty ones too low, so the real gap may be much wider than r²SCAN's.", "With spin–orbit coupling a gap in r²SCAN is usually too narrow, so it needn't be nearer the real one than the gap without.", "r²SCAN can choose the wrong magnetic order, or give one to a crystal that really has none."], "caution": "Some of these results are doubtful; see the notes after them.", "values": {"electron_mass_mₑ": 0.65, "electron_masses_by_direction_mₑ": {"along b": 0.56, "at 5° from the normal to the bc plane": 0.6, "at 5° from c": 0.86}, "electron_density_of_states_mass_mₑ": 1.1, "effective_density_of_conduction_states_at_300_K_per_cm3": 3e+19, "distance_to_the_next_conduction_band_of_its_spin_eV": 0.01, "hole_mass_mₑ": 3.4, "hole_masses_by_direction_mₑ": {"along b": 2.1, "at 9° from the normal to the bc plane": 3.3, "at 9° from c": 8.7}, "hole_density_of_states_mass_mₑ": 3.0, "effective_density_of_valence_states_at_300_K_per_cm3": 1.3e+20, "distance_to_the_next_valence_band_of_its_spin_eV": 0.03}, "structure": {"cell": {"a": 6.886, "b": 11.924, "c": 6.832, "beta": 109.61}, "sites": [["Li", "2a", 0, 0, 0], ["Li", "4g", 0, 0.3314, 0], ["Sc", "4h", 0, 0.1664, 0.5], ["Np", "2d", 0, 0.5, 0.5], ["Se", "4i", 0.2303, 0, 0.7478], ["Se", "8j", 0.2421, 0.1762, 0.255]], "relaxed_in": "r²SCAN", "starting_structure": "a calculated one from the Alexandria database"}, "ground_state": {"method": "r²SCAN", "program": "dft", "energy_above_hull_meV_per_atom": 17, "magnetic_order": "antiferromagnetic"}, "notes_on_the_results": {"notes": ["The gap of these bands, 0.77 eV, is well under HSE06's, 1.60, so their edges may be other states than the real ones, or have other shapes.", "The magnetic cell is twice as large as the crystal's primitive cell. That folds the bands, so the next band can be the same one, brought from another wavevector.", "The remaining notes are on the crystal's structure and ground state.", "The ground state's band edges weren't searched for again with spin–orbit coupling, so its gap with that may be too wide."], "on_the_method": {"known_error": "We have no test on magnets or on bands as narrow as its holes', whose masses depend strongly on the functional, and whose real carriers often hop as small polarons."}}, "run_times": {"this_property": ["r²SCAN single point with band energies, 5 runs (24 atoms, 90 k-points, spin-polarised): from 23 min (bands at 55 k-points) to 42 min (bands at 294 k-points) on 16 vCPUs (Intel Xeon), summing to 2.5 h.", "BoltzTraP2, band interpolation and Boltzmann transport (24 atoms, 14 bands, 576 irreducible k-points): 6 s on 4 vCPUs (Intel Xeon).", "Together these used 40 vCPU-hours."]}}